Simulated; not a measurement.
{"material": "A free film of polar orthorhombic (Pca2₁) ZrO2 with (101) faces, 8 layers of cations thick, at its crystal's own lattice, with 3 × (HCl taken up) on each face of the cell", "series": ["A free film of polar orthorhombic (Pca2₁) ZrO2 with (101) faces, 8 layers of cations thick, at its crystal's own lattice, with both faces ended alike. What changes is the ending.", "A free film of a compound in the phase polar orthorhombic (Pca2₁) with (101) faces, 8 layers of cations thick, at its crystal's own lattice, with 3 × (HCl taken up) on each face of the cell. What changes is the compound.", "A free film of ZrO2 with faces that come from the fluorite cube's {110}, 8 layers of cations thick, at its crystal's own lattice, with 3 × (HCl taken up) on each face of the cell. What changes is the phase and its face.", "A free film of polar orthorhombic (Pca2₁) ZrO2 with (101) faces, 8 layers of cations thick, at its crystal's own lattice, with n × (HCl taken up) on each face of the cell. What changes is the number n."], "method": "Plane-wave PAW DFT in VASP 6.6.1, with static nuclei and a 600 eV cutoff, on a neutral periodic film of Zr16O32Cl6H6 with 14 Å of vacuum and a dipole correction. It was cut from the crystal's r²SCAN+rVV10 structure (indexed on a cell of 5.273, 5.062 and 5.085 Å at 90.0°, 90.0° and 90.0°), with a face of 5.062 × 7.325 Å at 90.0°. Energies are on a 2×1 k-mesh that is shifted off Γ. Levels are on a 2×2 one with Γ, which can miss a band's edge, and so are HSE06's energies, as differences from r²SCAN+rVV10's. One-shot HSE06 is HSE06's energy and levels on r²SCAN+rVV10's orbitals, without self-consistency. There is no vibrational energy, substrate or electrode. The learned potential PET-MAD, with an electrostatic term of ours, relaxed 1932 arrangements of a face on 2 cuts of the crystal, with the inside held, and then 79 whole films. It also relaxed 6 starts made from the forms that like films take at another thickness or strain, in a smaller cell or in a like compound. This film comes from such a start. With steps from PET-MAD, r²SCAN+rVV10 relaxed 6 structures, and this is the lowest that keeps the phase. The others ended +0.43, -0.56, -0.59, +0.90 and -0.90 eV from it. One that only DFT keeps may have little or no barrier against leaving its phase. No larger cell was searched, and no other phase unless this film or a like one fell into it. Every atom was free, with no symmetry. The other functionals' values are single points on that structure and on its crystal's. By our own marks, a film keeps its phase if at most a twentieth of its middle layers' bonds break, as few are new, and as vectors they lie within 0.35 Å of the crystal's on average. A bond that moves by over 1.2 Å counts as broken.", "known_errors": ["We have no measured energy for this sort of ending.", "The crystals' ionisation energies in HSE06, one-shot or self-consistent, against 9 from photoemission on oxides and GaN: 7% off on average (our mark is 10%), and 3 are too large in size; the changes between them are 71% off (mark 50%), and 24 of 27 go the right way. This missed our marks.", "A search with twice the effort, from another seed, found a lower form, by over 0.02 J/m², in 3 of 34 films with an ending or moved ions that keep their phase. The largest gain was 0.09 J/m², or 8% of their mean surface energy.", "The records give the forms so found, but a film with no such start may have missed as much.", "With hydrogen on the faces, the levels depend on which of several nearly tied arrangements is lowest. In 33 of our first 94 watered films with several forms, those within 0.1 eV of each other differed by over 0.5 eV in the vacuum's step, and by up to 1.9 eV, or 30% of an ionisation energy.", "In PBEsol, Quantum ESPRESSO's energies for each area differ from VASP's by 1.1% on average, in 82 of our bare films.", "On average over the 319 of our bare ZrO2 films that had both, one-shot HSE06 differs from self-consistent HSE06 by 0.2% in the energy for each area, +0.05 eV (+0.6%) in the ionisation energy and +0.12 eV (+2.4%) in the gap."], "doubts": ["Some of these results are doubtful; see the notes after them."], "thickness_at_the_crystal's_density_nm": 1.46, "r²SCAN+rVV10_phase": "Of the 73 bonds that its middle has as cut, it has broken 0, and it has made 0 new. As vectors they lie 0.29 Å from the crystal's. The coordination there is 6.3. So it keeps its phase. It is only metastable, as another film that was found lies 0.90 eV a cell (56 meV per cation) lower in r²SCAN+rVV10, at the same lattice. Of the 81 bonds that that one's middle has as cut, it has broken 13, and it has made 9 new. As vectors they lie 0.67 Å from the crystal's. The coordination there is 6.6. So it has left its phase, as it was cut. Of the compound's crystals that we calculated, each turned and strained to fit, the nearest to its middle is polar orthorhombic (Pca2₁), with the atoms a root-mean-square 0.11 Å off, and the next is non-polar orthorhombic (Pbcn), at 0.34 Å. So it may be the same phase turned or shifted.", "energies": {"about": "The film's energy over that of its crystal and the gases, for the area of its two faces, so it's their mean. The cell takes up 6 HCl, as free molecules at 0 K.", "excess_energy_J_per_m2": {"r²SCAN+rVV10": -0.162, "r²SCAN": -0.171, "PBEsol": -0.178, "LDA": -0.397, "one-shot HSE06": -0.115}, "the_compound's_usual_phase": "monoclinic (P2₁/c)", "the_film's_energy_over_that_phase's_crystal_and_the_gases_meV_per_cation": {"r²SCAN+rVV10": -12.2, "r²SCAN": 0.4, "PBEsol": 0.8, "LDA": -74.8, "one-shot HSE06": 29.2}, "its_own_crystal's_part_of_that_meV_per_cation": {"r²SCAN+rVV10": 34.8, "r²SCAN": 50.0, "PBEsol": 52.3, "LDA": 40.1, "one-shot HSE06": 62.4}, "coverage": "8.09 × (HCl taken up) per nm²", "energy_of_the_change_from_the_bare_film_eV": {"for": "each (HCl taken up)", "r²SCAN+rVV10": -1.779, "r²SCAN": -1.599, "PBEsol": -1.513, "LDA": -1.867, "one-shot HSE06": -1.462, "methods_agree_on_the_sign": "yes"}}, "r²SCAN+rVV10_stress": {"about": "The film's stress beyond its crystal's, as the mean of its two faces. It's positive where a face would shrink, and x is along the cell's first axis.", "excess_stress_N_per_m": {"xx": -2.71, "yy": -0.94, "xy": 0.29}}, "r²SCAN+rVV10_polarisation": {"the_crystal's_bound_charge_by_formal_charges": "0.91 e on each face of the cell (39 μC/cm²), positive on the bottom", "cations'_mean_shift_against_the_anions_along_x_y_and_the_normal_A": {"in_the_crystal": [0.0, -0.201, -0.208], "in_the_film's_middle": [-0.051, -0.106, -0.042]}, "about_that_shift": "The film's is the crystal's, plus the mean change in each middle cation's offset from the centre of the 8 anions that are its nearest in the unstrained crystal.", "that_shift_in_the_middle_along_the_crystal's_as_percent_of_it": 36}, "levels_eV": {"the_top's_vacuum_over_the_bottom's": {"r²SCAN+rVV10": 0.89, "r²SCAN": 0.89, "PBEsol": 0.79, "LDA": 0.79}, "about_the_edges": "Against the vacuum beside each face. The film's own edges are its last filled and first empty levels, wherever in the film they lie. The crystal's edges are those of the bulk, placed by the mean potential at the middle layers' cations, so they leave out surface states and confinement.", "the_film's_own_edges": {"r²SCAN+rVV10": {"top": {"ionisation_energy": 8.37, "electron_affinity": 5.34}, "bottom": {"ionisation_energy": 7.48, "electron_affinity": 4.44}, "gap": 3.03}, "one-shot HSE06": {"top": {"ionisation_energy": 9.03, "electron_affinity": 4.88}, "bottom": {"ionisation_energy": 8.13, "electron_affinity": 3.98}, "gap": 4.15}}, "the_crystal's_edges": {"r²SCAN+rVV10": {"top": {"ionisation_energy": 9.11, "electron_affinity": 4.72}, "bottom": {"ionisation_energy": 8.21, "electron_affinity": 3.83}, "gap": 4.38}, "one-shot HSE06": {"top": {"ionisation_energy": 9.85, "electron_affinity": 4.25}, "bottom": {"ionisation_energy": 8.96, "electron_affinity": 3.36}, "gap": 5.6}}, "change_in_the_crystal's_ionisation_energy_from_the_bare_film_as_the_faces'_mean": {"r²SCAN+rVV10": 1.87, "one-shot HSE06": 1.88, "methods_agree_on_the_sign": "yes"}}, "r²SCAN+rVV10_structure": {"about": "Coordinations are Hoppe's effective ones, with their weighted bond lengths. An anion's charge is Bader's, with its hydrogens'. A face's anions are those down to 1.2 Å under its outer layer of cations.", "space_group_within_0.05_A": "P1", "its_cut_leaves_two_like_faces": false, "the_crystal": {"coordination": 6.8, "bond_A": 2.148, "bader_charge_e": 2.68, "anions": ["4 O on 3 cations at 2.12 Å, -1.33 e", "4 O on 4 cations at 2.19 Å, -1.35 e"]}, "layers_of_cations_from_the_top": {"coordination": [6.3, 6.1, 6.0, 6.4, 6.6, 6.3, 6.7, 5.9], "bond_A": [2.202, 2.145, 2.136, 2.134, 2.144, 2.13, 2.163, 2.191], "bader_charge_e": [2.65, 2.67, 2.67, 2.69, 2.69, 2.68, 2.68, 2.63]}, "each_face's_anions_and_any_foreign_ones_inside": {"top": ["2 Cl on 1 cation at 2.43 Å, -0.63 e", "1 Cl on 2 cations at 2.75 Å, -0.71 e", "1 O on 4 cations at 2.21 Å, -1.33 e", "3 OH on 2 cations at 2.16 Å, -0.68 e"], "bottom": ["2 Cl on 1 cation at 2.59 Å, -0.66 e", "1 Cl on 2 cations at 2.62 Å, -0.67 e", "1 O on 3 cations at 2.08 Å, -1.30 e", "1 O on 4 cations at 2.22 Å, -1.34 e", "2 OH on 2 cations at 2.14 Å, -0.68 e", "1 OH on 3 cations at 2.29 Å, -0.72 e"]}, "cell_A": [[5.062, 0.0, 0.0], [0.0, 7.325, 0.0], [0.0, 0.0, 33.3]], "fractional_positions": {"Cl": "0.5628 0.3691 0.7900; 0.0872 0.6743 0.7772; 0.1129 0.8892 0.6878; 0.0881 0.4317 0.2584; 0.5681 0.8003 0.2561; 0.0854 0.0333 0.2100", "H": "0.7461 0.7200 0.7431; 0.8722 0.3262 0.7404; 0.4846 0.1149 0.7300; 0.3390 0.5175 0.3018; 0.0975 0.7337 0.2803; 0.6585 0.3139 0.2530", "Zr": "0.3360 0.4795 0.7309; 0.7292 0.2718 0.6620; 0.6930 0.7434 0.6601; 0.2251 0.4910 0.6098; 0.2684 0.0027 0.6062; 0.7365 0.7525 0.5546; 0.7247 0.2678 0.5474; 0.2297 0.0071 0.4982; 0.2384 0.5285 0.4960; 0.7108 0.2542 0.4432; 0.7053 0.7848 0.4375; 0.2346 0.5135 0.3900; 0.2446 0.0378 0.3802; 0.7423 0.3013 0.3343; 0.7122 0.7731 0.3319; 0.2632 0.0749 0.2751", "O": "0.6124 0.7005 0.7221; 0.9714 0.3501 0.7157; 0.4824 0.2173 0.7118; 0.4364 0.4941 0.6689; 0.9147 0.5245 0.6471; 0.5926 0.0116 0.6467; 0.0623 0.2159 0.6277; 0.4660 0.7220 0.6080; 0.9717 0.8059 0.6025; 0.5287 0.2945 0.6020; 0.9894 0.4771 0.5605; 0.5162 0.9928 0.5551; 0.0311 0.0819 0.5494; 0.5005 0.5285 0.5426; 0.0207 0.7535 0.5115; 0.4666 0.2419 0.4984; 0.4951 0.7914 0.4901; 0.9544 0.3305 0.4894; 0.9238 0.0057 0.4572; 0.4964 0.5055 0.4441; 0.0177 0.6083 0.4366; 0.4409 0.0377 0.4345; 0.0004 0.2635 0.3979; 0.4487 0.7594 0.3853; 0.4974 0.2941 0.3831; 0.9181 0.8815 0.3804; 0.9268 0.5410 0.3495; 0.5256 0.0256 0.3322; 0.0764 0.1612 0.3250; 0.4592 0.5318 0.3250; 0.0698 0.8334 0.2993; 0.6033 0.2358 0.2750"}}, "notes_on_the_results": {"doubts": ["By formal charges, the crystal's polarisation and any moved ions leave over 11 μC/cm² on each face. So its energy and stress include those of the field and the changed polarisation throughout it, and aren't its faces' own.", "Any faces with which it leaves its phase are passed over, so its faces needn't be those that it has at other thicknesses.", "It lies on another cut of the crystal than the one that breaks the fewest bonds, on which it ended higher or left its phase. Its cut leaves part of a rumpled layer on each face, so each of its layers here joins parts of two. Like films may lie on either cut, and a difference between them can be mainly due to that.", "The bare film that its change counts from lies on another cut of the crystal, so that change includes rearranging the film from one cut to the other.", "The bare film that its change counts from is only metastable, 0.24 J/m² over one that has left the phase, in r²SCAN+rVV10.", "No barrier towards the lower film was calculated, so this one may only rest on a shoulder on the way there."]}, "run_times": ["a crystal's r²SCAN+rVV10 relaxation in VASP, with steps from PET-MAD, 10 runs (12 to 24 atoms): 274 to 1,537 s each on 16 vCPUs (AMD EPYC, Intel Xeon).", "a search of the faces with the learned potential PET-MAD, 6 runs (48 to 60 atoms): 233 to 1,078 s each on 16 vCPUs (AMD EPYC, Intel Xeon).", "a film's r²SCAN+rVV10 relaxation in VASP, with steps from PET-MAD, 19 runs (48 to 60 atoms): 327 to 3,127 s each on 16 vCPUs (AMD EPYC, Intel Xeon).", "relaxations with the learned potential PET-MAD, 8 runs (48 to 60 atoms): 41 to 98 s each on 8 vCPUs (AMD EPYC, Intel Xeon).", "a film's single points in VASP, in r²SCAN+rVV10, r²SCAN, PBEsol and the LDA, with Bader's charges by critic2, 2 runs (48 to 60 atoms): 730 to 1,056 s each on 16 vCPUs (AMD EPYC).", "a film's one-shot HSE06 single point in VASP, after one in r²SCAN+rVV10, 2 runs (48 to 60 atoms): 880 to 1,229 s each on 16 vCPUs (AMD EPYC).", "a crystal's single points in VASP, in r²SCAN+rVV10, r²SCAN, PBEsol and the LDA, with Bader's charges by critic2 (12 atoms): 180 s on 8 vCPUs (AMD EPYC).", "a crystal's one-shot HSE06 single point in VASP, after one in r²SCAN+rVV10, 3 runs (12 atoms): 143 to 197 s each on 8 vCPUs (AMD EPYC, Intel Xeon).", "a crystal's single points in VASP, in r²SCAN+rVV10, r²SCAN, PBEsol and the LDA, with Bader's charges by critic2, 2 runs (12 atoms): 179 to 240 s each on 16 vCPUs (AMD EPYC).", "a film's HSE06 single point in VASP, after one in r²SCAN+rVV10 (48 atoms): 4,817 s on 32 vCPUs (Intel Xeon).", "a crystal's HSE06 single point in VASP, after one in r²SCAN+rVV10 (12 atoms): 1,358 s on 32 vCPUs (AMD EPYC).", "a crystal's r²SCAN+rVV10 relaxation in VASP, with steps from PET-MAD, 2 runs (12 atoms): 330 to 446 s each on 8 vCPUs (Intel Xeon).", "a molecule's r²SCAN+rVV10 relaxation in VASP, and its single points in the other functionals (2 atoms): 239 s on 16 vCPUs (AMD EPYC)."]}